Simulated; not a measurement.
{"step": "CHCOH* → CCOH* + H*", "face": "Ru(10-15)", "about": "Part of a network of reactions for the thermal atomic layer deposition of Ru on itself. The slab was cut from the crystal at rev-vdW-DF2's lattice (a = 2.711, c = 4.276 Å), and is 7.2 Å thick, with its lowest 50% of atoms held. It has narrow (0001) terraces, between steps of both close-packed sorts. In rev-vdW-DF2's tests of this slab with Cl, CO and an adatom, a finer k-mesh than the energies' moved an energy of adsorption by up to 0.01 eV (0.6%), a wider cell (where the site was the same) by 0.01 eV (0.6%), and more held layers by 0.13 eV (7.0%), where the percentages are of those energies' mean size.", "method": "Plane-wave PAW DFT in our DFT code. rev-vdW-DF2 made the structures and vibrations, from starts that learned potentials proposed, and r²SCAN+rVV10, optB88-vdW and RPBE are single points on those structures. optB88-vdW is close kin to rev-vdW-DF2, so their agreement shows little, and RPBE has no dispersion, so it binds large fragments too weakly. A star marks what is adsorbed. Each fragment is alone in its cell on a clean face, where a film that grows is crowded and rough. Energies are electronic, with no zero-point energy unless they say so. The slab is Ru80, with its lowest 40 atoms held, in a cell of 1.35 nm² by 22.5 Å, with a dipole correction. Its k-mesh is 2×2 shifted for structures and 3×3 for energies, which are extrapolated from a Gaussian smearing of 0.2 eV. Each energy had a search for lower electronic states. rev-vdW-DF2's also tested for a magnet, and the other methods have spin only where it found one. Wavenumbers are with the slab held still, so by the reduced mass the stretch of a bond to one of its atoms is too low, by up to about half where that atom is much the lighter. Reactants and products are each at their lowest found, and apart, from runs that aren't among those timed here. Free molecules and solids were relaxed in rev-vdW-DF2 too, in cells and meshes of their own, and each method has one cutoff for them and the slab. Atoms count as bonded within 1.22 times the sum of their covalent radii plus 0.1 Å, and hollows of different stacking aren't told apart.", "search": "The learned potential PET-MAD began 18 scans and 40 guesses with the bonds half made, and refined the lowest, which it also tried at 24 other places. Another learned potential climbed from 32 copies of the lowest tops. DFT tried 1 of the lowest paths, and a lower one may exist. Moves between sites and conformers are taken to be faster than the step. One calculator jumped between all these structures, which is the likely cause of any warning on its trajectory's energy.", "known_errors": ["Against 15 barriers of small molecules on Ru, Rh, Ir and NiAl, derived from measurements (three are those of functionals that match molecular beams, one of them RPBE), the mean absolute error was 0.41 eV (46% of the mean size) in rev-vdW-DF2, 0.50 (55%) in r²SCAN+rVV10, 0.35 (39%) in optB88-vdW and 0.16 (18%) in RPBE. On average rev-vdW-DF2 put the 7 from the gas 0.56 eV (77%) too low, the 5 splittings on the surface 0.29 eV (31%) too low and the 3 recombinations 0.28 eV (22%) too high. In rev-vdW-DF2, 29 differences between them of over 0.2 eV (0.87 on average) were 58% off, and 86% had the right sign. So rev-vdW-DF2 missed our pass mark (0.2 eV and 25%, with differences under 50% off and 85% right in sign). RPBE met it. Trends between faces are barely tested. No measured case had a halogen, a precursor or a large ligand, or was on Mo or a silicide.", "A random 162 steps were searched again on PET-MAD alone, about three times as hard and from another seed. In rev-vdW-DF2 its top was over 0.1 eV lower (about 14% of a typical barrier) in 24, and that much higher in 11. Only 10 of the lower ones were converged saddles that lead to the products, and those were at most 0.5 eV lower.", "As a test of the program alone, VASP made r²SCAN+rVV10 single points on the same structures for 1099 steps of smaller fragments without spin. Its barriers differed from our DFT code's by a mean 0.004 eV (0.6% of their mean size), and by at most 0.03."], "outcome": "The top is a saddle that was converged on DFT's forces, with a negative curvature along its mode. DFT relaxations from its two sides gave the structures before and after it. Those could stop at 0.05 eV/Å, so either may be a shelf and no true minimum.", "top_above_the_reactants_eV": {"rev-vdW-DF2": 0.19, "r²SCAN+rVV10": 0.19, "optB88-vdW": 0.21, "RPBE": 0.19, "range": "0.02 eV, 10% of their mean size (0.02 eV without RPBE)"}, "top_above_the_free_molecule_eV": {"rev-vdW-DF2": -3.66, "r²SCAN+rVV10": -3.98, "optB88-vdW": -3.44, "RPBE": -2.68, "range": "1.30 eV, 38% of their mean size (0.54 eV without RPBE)", "signs": "agree"}, "reaction_energy_eV": {"rev-vdW-DF2": -0.48, "r²SCAN+rVV10": -0.53, "optB88-vdW": -0.49, "RPBE": -0.51, "range": "0.05 eV, 10% of their mean size (0.05 eV without RPBE)", "signs": "agree"}, "rates": {"about": "By transition-state theory, at kT/h over the highest in free energy of the top and the two sides, with no tunnelling, diffusion or count of equivalent paths. Where two fragments meet, a constant is per site, and is to be multiplied by both coverages. The adsorbate's atoms vibrate harmonically on a rigid slab, with imaginary modes and those under 50 cm⁻¹ raised to that, which understates the entropy of what is loosely bound.", "°C": [200, 300, 400], "forward": {"rev-vdW-DF2_zero_point_change_to_the_top_eV": -0.1, "rev-vdW-DF2_prefactor_over_the_top_at_300_°C_per_s": "1.1e+13", "log10_rate_constant_per_s": {"rev-vdW-DF2": [12.0, 12.2, 12.4], "r²SCAN+rVV10": [12.0, 12.2, 12.4], "optB88-vdW": [11.8, 12.1, 12.3], "RPBE": [12.0, 12.2, 12.4], "range": [0.2, 0.1, 0.1], "range_without_RPBE": [0.2, 0.1, 0.1]}}, "backward": {"rev-vdW-DF2_zero_point_change_to_the_top_eV": -0.01, "rev-vdW-DF2_prefactor_over_the_top_at_300_°C_per_s": "7.6e+12", "log10_rate_constant_per_s": {"rev-vdW-DF2": [5.8, 7.1, 8.0], "r²SCAN+rVV10": [5.3, 6.6, 7.6], "optB88-vdW": [5.5, 6.9, 7.8], "RPBE": [5.5, 6.8, 7.8], "range": [0.5, 0.5, 0.4], "range_without_RPBE": [0.5, 0.5, 0.4]}}, "from_the_gas": {"about": "Of an ideal gas that is trapped at every collision, and then either leaves or takes this step, on 15 sites a nm².", "collisions_per_site_and_s_at_10_Pa": [12000.0, 11000.0, 10000.0], "log10_chance_per_collision": {"rev-vdW-DF2": [0.0, 0.0, 0.0], "r²SCAN+rVV10": [0.0, 0.0, 0.0], "optB88-vdW": [0.0, 0.0, 0.0], "RPBE": [0.0, 0.0, 0.0], "range": [0.0, 0.0, 0.0], "range_without_RPBE": [0.0, 0.0, 0.0]}}}, "in_rev-vdW-DF2": {"apart": {"CHCOH*": "C to 3 Ru; H to 1 Ru; C to 2 Ru", "CCOH*": "C to 3 Ru; C to 2 Ru", "H*": "H to 2 Ru"}, "along_the_path": {"before": {"eV_against_the_top_on_the_structures_mesh": -0.19, "parting_C1–H2_Å": 1.18, "bonded": "C to 3 Ru; H to 1 Ru; C to 2 Ru"}, "top": {"eV_against_the_top_on_the_structures_mesh": 0.0, "parting_C1–H2_Å": 1.57, "bonded": "C to 3 Ru; H to 1 Ru; C to 2 Ru"}, "after": {"eV_against_the_top_on_the_structures_mesh": -0.62, "parting_C1–H2_Å": 3.28, "bonded": "C to 3 Ru; H to 3 Ru; C to 2 Ru"}}, "at_the_top": {"bonds_to_the_slab_Å": {"C1–Ru(s)": [2.05, 2.08, 2.08], "H2–Ru(s)": [1.68], "C3–Ru(s)": [2.17, 2.17]}, "own_bonds_Å": {"C1–C3": 1.43, "C3–O4": 1.37, "O4–H5": 0.98}, "bader_charge_e": -0.68, "bader_charges_e": {"C1": -0.45, "H2": -0.03, "C3": 0.28, "O4": -1.05, "H5": 0.56}, "work_function_eV": {"clean": 4.87, "with_it": 4.71}, "d_band_centre_of_the_bonded_atoms_when_clean_eV": -1.45, "largest_move_of_a_slab_atom_Å": 0.13, "wavenumbers_cm-1": "779i 105 188 292 300 349 390 411 512 707 984 1159 1296 1791 3620", "structure_Å": "C1 0.00 0.00 0.00; H2 -1.28 -0.14 0.91; C3 1.13 0.12 0.88; O4 0.90 0.09 2.23; H5 1.76 0.19 2.69; Ru(s) 0.44 -1.36 -1.50; Ru(s) 0.14 1.42 -1.50; Ru(s) -1.94 -0.21 -0.64; Ru(s) 2.68 -1.03 -0.11; Ru(s) 2.40 1.58 -0.11"}}, "notes": ["No barrier was sought between the gas and its adsorbed state."], "run_times": ["a search for a fragment's poses with the learned potential PET-MAD (85 atoms): 529 s on 16 vCPUs (Intel Xeon).", "a search for a step's saddles with the learned potential PET-MAD (85 atoms): 731 s on 16 vCPUs (AMD EPYC).", "rev-vdW-DF2 search for a saddle and its ends in our DFT code, with the learned potential PET-MAD choosing the steps (85 atoms): 473 s on 16 vCPUs (AMD EPYC).", "rev-vdW-DF2 relaxation of a slab in our DFT code (80 atoms): 45 s on 16 vCPUs (AMD EPYC).", "rev-vdW-DF2 single point on a slab in our DFT code, with a search for lower electronic states, 3 runs (80 to 85 atoms): 29 to 407 s each on 16 vCPUs (AMD EPYC).", "r²SCAN+rVV10 single point on a slab in our DFT code, with a search for lower electronic states, 2 runs (80 to 85 atoms): 156 to 316 s each on 16 vCPUs (AMD EPYC, Intel Xeon).", "optB88-vdW single point on a slab in our DFT code, with a search for lower electronic states, 2 runs (80 to 85 atoms): 54 to 81 s each on 16 vCPUs (AMD EPYC).", "RPBE single point on a slab in our DFT code, with a search for lower electronic states, 2 runs (80 to 85 atoms): 37 to 62 s each on 16 vCPUs (AMD EPYC).", "searches for saddles and their ends with a learned potential, and not DFT (85 atoms): 41 s on one shared H100.", "rev-vdW-DF2 force constants of an adsorbate by finite differences in our DFT code (85 atoms): 580 s on 16 vCPUs (AMD EPYC)."]}